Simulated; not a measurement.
{"formula": "Y3PS6", "space_group": "Cmc2_1", "property": "relaxed structure and formation energy", "method": {"name": "r²SCAN", "program": "dft", "known_error": "On compounds other than oxides and halides in our tests, it missed measured formation enthalpies by 0.06 eV per atom and volumes by 1.6% on average. Its competing phases and elements may have used any of our builds. Put on one zero, their energies agreed within 0.13 meV per atom in nine of ten, but about one magnetic run in fifty ended in another state."}, "notes": ["A learned potential took the relaxation's first steps, and DFT finished it. No distortion of lower symmetry was looked for, except any that an order of spins or orbitals brings, so the crystal may be unstable against one.", "The hull is built from a list of measured and predicted phases of these elements, in the same method. Most of those were relaxed by a learned potential and then loosely by DFT, which in a few left the potential's cell as it was.", "In our tests the cohesive energies of 22 transition metals missed by 0.4 eV per atom on average, and a compound carries its elements' errors in proportion.", "A label such as Y1 counts that element's sites, in the structure's order.", "The formation energy is relative to hcp Y (ferromagnetic in r²SCAN, unlike the real metal; the moments lower that metal by about 40 meV per Y atom), black P (measured enthalpies usually start from red P or else from white P, which lies higher) and orthorhombic S₈.", "Our list of phases has no other structure of this formula, so none was compared.", "The gap in r²SCAN is typically 20 to 30% too narrow, by our tests."], "structure": {"cell": {"a": 10.491, "b": 12.96, "c": 7.002}, "sites": [["Y", "4a", 0, 0.1009, 0], ["Y", "8b", 0.1876, 0.3972, 0.0666], ["P", "4a", 0, 0.3196, 0.6537], ["S", "4a", 0, 0.2792, 0.2023], ["S", "4a", 0, 0.4684, 0.8038], ["S", "8b", 0.1589, 0.2426, 0.7804], ["S", "8b", 0.1636, 0.0222, 0.2827]], "relaxed_in": "r²SCAN", "before_relaxation": {"source": "a calculated one from the Alexandria database", "space_group": "Cmc2_1", "cell": {"a": 10.524, "b": 13.014, "c": 7.027}, "sites": [["Y", "4a", 0, 0.1013, 0], ["Y", "8b", 0.1872, 0.3983, 0.0645], ["P", "4a", 0, 0.3156, 0.6525], ["S", "4a", 0, 0.2809, 0.2022], ["S", "4a", 0, 0.4667, 0.7963], ["S", "8b", 0.16, 0.2413, 0.7833], ["S", "8b", 0.1631, 0.022, 0.282]]}}, "values": {"formation_energy_eV_per_atom": -1.777, "energy_above_hull_meV_per_atom": 108, "cohesive_energy_eV_per_atom": 5.12, "band_gap_eV": 1.88, "gap_is_direct": false, "least_direct_gap_eV": 2.04, "density_g_per_cm3": 3.42, "volume_Å3_per_atom": 23.8, "magnetic_order": "none", "dimensions_of_bonding": 3, "is_polar": true, "nearest_neighbours_Å": {"P–S": 2.14, "Y–S": 2.67}, "neighbours": {"Y1 and Y2": "7 S at 2.67 to 3.11 Å", "P": "3 S (2 at 2.14 and 1 at 2.20 Å)", "S1": "3 Y (2 at 2.67 and 1 at 2.71 Å)", "S2": "1 P at 2.20 Å and 4 Y (2 at 2.85 and 2 at 3.11 Å)", "S3": "1 P at 2.14 Å and 3 Y (2 at 2.85 and 1 at 2.92 Å)", "S4": "4 Y at 2.71 to 2.81 Å"}, "shortest_distances_of_other_pairs_Å": {"Y–Y": 3.94}, "lowest_mixture_of_other_formulas": [{"formula": "Y2S3", "space_group": "Ia-3", "share_of_atoms": 0.6, "formation_energy_eV_per_atom": -2.408, "structure_is_by_analogy": true}, {"formula": "YPS4", "space_group": "I4_1/acd", "share_of_atoms": 0.36, "formation_energy_eV_per_atom": -1.222, "structure_is_from": "the Materials Project"}, {"formula": "P", "share_of_atoms": 0.04}], "energy_above_that_mixture_meV_per_atom": 108}, "notes_on_the_results": {"notes": ["Through its 7 S, Y1 shares edges with 8 Y and 1 P, and corners with 2 Y. Through its 7 S, Y2 shares a face with 1 Y, edges with 5 Y and 1 P, and corners with 5 Y and 2 P. Through its 3 S, P shares edges with 3 Y, and corners with 4 Y.", "The Y₂S₃ in the mixture lies 9 meV per atom below a measured form, which is in space group P2_1/m (COD 4030479).", "No moments survive from a start with parallel spins.", "The band gap is indirect, from a point near k = (0.02, 0.01, 0.32) to Γ. At their nearest, the two edges' k-points lie 0.29 Å⁻¹ apart. The least direct gap lies at a point near k = (0.13, 0.01, 0.32). Here k is in the reciprocal axes of the conventional cell."]}, "run_times": {"relaxation_and_ground_state": ["The learned potential PET-MAD, first guess at the structure, which DFT may not use (20 atoms): 14 s on 4 vCPUs (AMD EPYC).", "r²SCAN single point, 2 runs (20 atoms): 26 s (24 k-points, spin-polarised) and 31 s (90 k-points) on 4 vCPUs (AMD EPYC).", "r²SCAN relaxation (20 atoms, 24 k-points, 7 steps): 11 s on 16 vCPUs (AMD EPYC).", "r²SCAN single point with band energies, 3 runs (20 atoms, 24 k-points): from 13 s (bands at 39 k-points) to 15 s (bands at 30 k-points) on 16 vCPUs (AMD EPYC), summing to 43 s.", "Together these used 19 vCPU-minutes."]}}